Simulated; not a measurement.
{"formula": "Ti6GaN", "space_group": "R-3", "property": "orbital make-up of the electronic states", "method": {"name": "r²SCAN, with Löwdin's projections of the states", "program": "our DFT code", "known_error": "In our tests on 61 crystals, our DFT code and VASP agreed within 0.05 eV on a centre and 1 point on a share nine times in ten, but another choice of orbitals often changes a share by 10 to 60% of itself, and typically moves a centre by 0.1 eV, or by 0.3 for an early metal's d and 0.7 for a metal's p."}, "notes": ["Our DFT code projects the states on free atoms' orbitals, made orthogonal by Löwdin's method, and our own script averages over energy, so counts and shares are approximate.", "A shell's centre is the mean energy of the middle 80% of its filled states, over all its element's atoms, and its marks are the means around their 10% and 90% points. Its count includes its share of the bonds, so a formally empty shell has one too.", "What a shell has below the lowest energy that is counted, as in the 2s bands of N, O and F, is left out, so its count can be short.", "Energies are from the Fermi level, and states are counted down to −12 eV, or −17 for Ga 4s. A shell may have gaps between its marks, so its centre is a mean and needn't be a level. Weight in a distant band can pull a mark far out, and the centre too.", "Densities of states are of both spins, and are converged to about 5%, except beside narrow peaks and in dips. Those at the Fermi level are averaged over about 0.1 eV, so beside a steep edge they take in its tail.", "The rest of the states lies in shells that aren't named, such as most elements' outer s, or in no orbital, as between the atoms. Most metals' empty p shells aren't projected on, so their neighbours' counts and shares take in part of that weight."], "caution": "The crystal's structure or ground state is in some doubt; see the notes after the results.", "values": {"filled_shells": {"Ti 3d": {"electrons_per_atom": 2.8, "centre_eV": -1.32, "lower_mark_eV": -4.3, "upper_mark_eV": -0.3}, "Ga 4s": {"electrons_per_atom": 1.2, "centre_eV": -6.85, "lower_mark_eV": -7.5, "upper_mark_eV": -4.4}, "Ga 4p": {"electrons_per_atom": 2.8, "centre_eV": -2.34, "lower_mark_eV": -4.0, "upper_mark_eV": -0.9}, "N 2p": {"electrons_per_atom": 4.2, "centre_eV": -5.43, "lower_mark_eV": -5.8, "upper_mark_eV": -3.5}}, "states_at_the_fermi_level_per_eV_per_atom": 0.72, "mean_states_per_eV_per_atom_in_ranges_from_the_fermi_level": {"−1.5 to 0 eV": 1.1, "−0.3 to 0 eV": 0.81, "0 to 0.3 eV": 0.64, "0 to 1.5 eV": 0.89}, "shares_at_the_fermi_level_percent": {"Ti 3d": 90, "Ga 4p": 2, "N 2p": 1, "the rest": 7}, "states_at_the_fermi_level_per_eV_per_atom_of_its_element": {"Ti 3d": 0.87, "Ga 4s": 0.004, "Ga 4p": 0.11, "N 2p": 0.079}}, "structure": {"cell": {"a": 7.777, "c": 6.963}, "sites": [["Ti", "18f", 0.0837, 0.2527, 0.6596], ["Ga", "3a", 0, 0, 0], ["N", "3b", 0, 0, 0.5]], "relaxed_in": "r²SCAN", "starting_structure": "a calculated one from the Alexandria database"}, "ground_state": {"method": "r²SCAN", "program": "our DFT code", "energy_above_hull_meV_per_atom": 66, "magnetic_order": "antiferromagnetic", "kind_of_order_is_decided_in_this_method": false}, "notes_on_the_results": {"notes": ["Within 1.5 eV of the Fermi level the density of states, per eV and atom and averaged over about 0.1 eV, is highest (1.37) at −1.05 eV. It stays above half of that from −1.78 to +0.08 eV, which reaches beyond those 1.5 eV. Within 1.5 eV of the Fermi level it is lowest (0.60) at +0.15 eV.", "The remaining notes are on the crystal's structure and ground state.", "The magnetic order is undecided, since the lowest states are too close to rank with confidence. DFT often gives a metal weak moments that the real one lacks, so this one's may not be real."]}, "run_times": {"this_property": ["Our DFT code, r²SCAN single point with density of states (16 atoms, 6×6×6 k-mesh, 11×11×11 k-mesh for the density of states, spin-polarised): 70 s on 16 vCPUs (AMD EPYC)."]}}